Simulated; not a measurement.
{"formula": "C10H20MgO12", "space_group": "P-1", "property": "spin–orbit splittings at the band edges", "method": {"name": "r²SCAN with spin–orbit coupling", "program": "dft", "known_error": "In our tests on 11 semiconductors with no atom heavier than tellurium, r²SCAN's split-off energies were typically 5% under the measured ones (in Carrier and Wei, arXiv:cond-mat/0403409), while its gaps are usually too narrow, and its spin splittings have had only one test against measurement (Sakano et al., arXiv:1205.3005)."}, "notes": ["The bands, and so the gap, were made self-consistent with spin–orbit coupling, with no atom moved.", "The crystal has an inversion, which with time reversal keeps every level twofold, so no band's spins are split.", "Coordinates of k are in the reciprocal axes of the conventional cell.", "The remaining notes are on the crystal's structure and ground state.", "In a crystal of molecules, the gap in r²SCAN+rVV10 was typically 35 to 45% narrower than by G₀W₀ in our tests."], "values": {"r²SCAN_gap_without_the_coupling_eV": 3.4, "r²SCAN_gap_with_the_coupling_eV": 3.4, "valence_top_at": "zone-boundary point k = (0.5, −0.5, 0.5)", "conduction_bottom_at": "zone-boundary point k = (0.5, −0.5, 0.5)", "valence_spin_splitting_meV": 0, "valence_spin_splitting_coefficient_α_eV_Å": 0, "conduction_spin_splitting_meV": 0, "conduction_spin_splitting_coefficient_α_eV_Å": 0}, "structure": {"cell": {"a": 5.301, "b": 6.391, "c": 11.321, "alpha": 101.9, "beta": 93.22, "gamma": 107.42}, "sites": [["Mg", "1a", 0, 0, 0], ["H", "2i", 0.0195, 0.1344, 0.7991], ["H", "2i", 0.1236, 0.7191, 0.7137], ["H", "2i", 0.1795, 0.1878, 0.4245], ["H", "2i", 0.2188, 0.6983, 0.0427], ["H", "2i", 0.3194, 0.2544, 0.8608], ["H", "2i", 0.2921, 0.0717, 0.5935], ["H", "2i", 0.3551, 0.777, 0.9331], ["H", "2i", 0.34, 0.1439, 0.2], ["H", "2i", 0.3388, 0.3675, 0.1595], ["H", "2i", 0.4383, 0.7371, 0.4543], ["C", "2i", 0.0694, 0.6238, 0.6198], ["C", "2i", 0.1014, 0.3238, 0.4587], ["C", "2i", 0.1716, 0.4486, 0.5789], ["C", "2i", 0.3663, 0.7736, 0.2735], ["C", "2i", 0.4488, 0.2358, 0.6225], ["O", "2i", 0.1576, 0.133, 0.8616], ["O", "2i", 0.1929, 0.7611, 0.9722], ["O", "2i", 0.2633, 0.9286, 0.2941], ["O", "2i", 0.3285, 0.2075, 0.1292], ["O", "2i", 0.3398, 0.4114, 0.6622], ["O", "2i", 0.3305, 0.6321, 0.1729]], "relaxed_in": "r²SCAN+rVV10", "starting_structure": "a measured one from the Crystallography Open Database"}, "ground_state": {"method": "r²SCAN+rVV10", "program": "dft", "energy_above_hull_meV_per_atom": 123, "magnetic_order": "none"}, "notes_on_the_results": {"notes": ["Without the coupling, neither edge is a threefold level that lies clear of the other bands, so no split-off energy is given.", "The remaining notes are on the crystal's structure and ground state.", "Its volume ends 7% smaller than in the measured structure from which it began. The calculation leaves out thermal and zero-point expansion."]}, "run_times": {"this_property": ["r²SCAN single point, 2 runs (43 atoms): 6 s (30 k-points) and 18 s (126 k-points) on 16 vCPUs (AMD EPYC).", "r²SCAN single point with band energies, 3 runs (43 atoms, 30 k-points): from 10 s (bands at 60 k-points) to 17 s (bands at 111 k-points) on 16 vCPUs (AMD EPYC), summing to 39 s.", "r²SCAN+SOC single point with band energies (43 atoms, 30 k-points, with a search for the band edges over many further k-points): 21 s on 16 vCPUs (AMD EPYC).", "Together these used 22 vCPU-minutes."]}}